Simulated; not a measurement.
{"formula": "Na4Cd3Se5", "space_group": "Pnma", "property": "effective masses", "method": {"name": "r²SCAN+rVV10 without spin–orbit coupling or phonons, as the bare bands' conductivity masses, averaged over each edge's carriers at 300 K", "program": "The DFT code and BoltzTraP2 26.3.1", "known_error": "In our tests against HSE06 with spin–orbit coupling, r²SCAN's mean masses were 8% off for the electrons of 12 semiconductors and 13% off for the holes of nine, which were mostly too light."}, "notes": ["A carrier's mass is the harmonic mean over directions.", "The distance to the next band is the least at one k-point, among the states within 0.1 eV of the edge.", "Spin–orbit coupling splits a degenerate valence top, and can make the holes' density-of-states mass lighter.", "The remaining notes are on the crystal's structure and ground state.", "The gap in r²SCAN+rVV10 is typically 20 to 30% too narrow, by our tests."], "structure": {"cell": {"a": 13.96, "b": 4.247, "c": 20.118}, "sites": [["Na", "4c", 0.0041, 0.25, 0.2311], ["Na", "4c", 0.0068, 0.25, 0.5824], ["Na", "4c", 0.1138, 0.25, 0.0514], ["Na", "4c", 0.2777, 0.25, 0.1664], ["Cd", "4c", 0.0748, 0.25, 0.8705], ["Cd", "4c", 0.2063, 0.25, 0.4648], ["Cd", "4c", 0.3148, 0.25, 0.7832], ["Se", "4c", 0.1157, 0.25, 0.3481], ["Se", "4c", 0.1351, 0.25, 0.7464], ["Se", "4c", 0.3548, 0.25, 0.0318], ["Se", "4c", 0.3828, 0.25, 0.6556], ["Se", "4c", 0.3945, 0.25, 0.4464]], "relaxed_in": "r²SCAN+rVV10", "starting_structure": "a calculated one from the Materials Project"}, "values": {"electron_mass_mₑ": 0.18, "electron_masses_by_direction_mₑ": {"along b": 0.16, "along c": 0.18, "along a": 0.19}, "electron_density_of_states_mass_mₑ": 0.17, "effective_density_of_conduction_states_at_300_K_per_cm3": 1.8e+18, "conduction_bottom_at": "Γ", "distance_to_the_next_conduction_band_eV": 0.79, "hole_mass_mₑ": 1.3, "hole_masses_by_direction_mₑ": {"along b": 0.73, "along a": 1.5, "along c": 3.6}, "hole_density_of_states_mass_mₑ": 2.8, "effective_density_of_valence_states_at_300_K_per_cm3": 1.2e+20, "valence_top_at": "Γ", "distance_to_the_next_valence_band_eV": 0.0}, "ground_state": {"method": "r²SCAN+rVV10", "program": "dft", "energy_above_hull_meV_per_atom": 0, "magnetic_order": "none"}, "notes_on_the_results": {"notes": ["Two bands meet at the valence top, to within 5 meV."]}, "run_times": {"this_property": ["r²SCAN+rVV10 single point with band energies, 7 runs (48 atoms, 10 k-points): from 27 s (bands at 18 k-points) to 8.4 min (bands at 320 k-points) on 16 vCPUs, summing to 22 min.", "BoltzTraP2, band interpolation and Boltzmann transport (48 atoms, 18 bands, 423 irreducible k-points): 8 s on 4 vCPUs (Intel Xeon).", "Together these used 5.9 vCPU-hours."]}}